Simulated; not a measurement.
{"series": "dissociative adsorption, as the site changes (reaction: SiH₃Cl(g) → SiH₃* + Cl*; crystal: 4H-SiC; face: (0001) with bilayer steps; cover of the other sites: H)", "what_changes": "the site", "about": "These values are gathered from the members' own records, and the series may have further members that aren't given here. A pair of members is compared in the methods that have both. The methods disagree on it if two put it in opposite orders, each by more than any stated margin, and it's otherwise too close to tell if one is within that margin. Signs are counted likewise. A percentage is null where the mean size is within the margin. Agreement between methods doesn't show that they're right.", "quantities": [{"quantity": "the adsorption energy, in eV", "methods_and_checks": ["Plane-wave PAW DFT on slabs in the DFT code, with no zero-point terms. A learned potential proposed the structures, r²SCAN+rVV10 converged them, and any other method is a single point on those. This sort of step missed our check against measurements. Against 3 measured activation energies of hydrides' and HCl's sticking on Si(001) and Ge(001), with zero-point terms added and the lowest of our mechanisms for each, r²SCAN+rVV10 was off by 0.33 eV on average (98% of their mean size), and too low in each. On the same structures the error was 0.26 eV (77%) in HSE06-D3(BJ), 0.21 eV (62%) in rev-vdW-DF2, 0.19 eV (57%) in RPBE. An apparent activation energy of sticking is only a rough measure of the saddle's energy from the gas. RPBE has no dispersion term, so can put a state that dispersion binds, as it does a large adsorbed molecule, far too high. The methods' agreement is therefore also counted without it."], "members": [{"member": "at an atom of a step's edge and a top atom bonded to it (bare C and bare Si)", "r²SCAN+rVV10": -0.73, "HSE06-D3(BJ)": -0.9, "rev-vdW-DF2": -0.68, "RPBE": 0.02, "ωB97M-V": -0.85}, {"member": "at an atom of a step's edge and the lower terrace's nearest (bare C and bare Si)", "r²SCAN+rVV10": -0.29, "HSE06-D3(BJ)": -0.42, "rev-vdW-DF2": -0.31, "RPBE": 0.15}, {"member": "at two neighbouring atoms of a step's edge (bare C and bare C)", "r²SCAN+rVV10": -0.24, "HSE06-D3(BJ)": -0.38, "rev-vdW-DF2": -0.26, "RPBE": 0.15, "ωB97M-V": -0.32}], "agreement": {"margin": 0.03, "all methods but RPBE": {"on_each_member's_sign": {"agree": 3, "disagree": 0}, "on_each_pair's_order": {"agree": 3, "disagree": 0}}, "all methods": {"on_each_member's_sign": {"agree": 0, "disagree": 2, "too_close_to_tell": 1}, "on_each_pair's_order": {"agree": 2, "disagree": 0, "too_close_to_tell": 1}}, "HSE06-D3(BJ) against r²SCAN+rVV10": {"on_each_member's_sign": {"agree": 3, "disagree": 0}, "on_each_pair's_order": {"agree": 3, "disagree": 0}, "mean_difference": -0.147, "mean_absolute_difference_as_percent_of_the_mean_size": 34.9, "mean_absolute_difference_in_changes_between_members_as_percent_of_their_mean_size": 8.2}, "rev-vdW-DF2 against r²SCAN+rVV10": {"on_each_member's_sign": {"agree": 3, "disagree": 0}, "on_each_pair's_order": {"agree": 3, "disagree": 0}, "mean_difference": 0.00333, "mean_absolute_difference_as_percent_of_the_mean_size": 7.1, "mean_absolute_difference_in_changes_between_members_as_percent_of_their_mean_size": 14.3}, "ωB97M-V against r²SCAN+rVV10": {"on_each_member's_sign": {"agree": 2, "disagree": 0}, "on_each_pair's_order": {"agree": 1, "disagree": 0}, "mean_difference": -0.1, "mean_absolute_difference_as_percent_of_the_mean_size": 20.6, "mean_absolute_difference_in_changes_between_members_as_percent_of_their_mean_size": 8.2}, "RPBE against r²SCAN+rVV10": {"on_each_member's_sign": {"agree": 0, "disagree": 2, "too_close_to_tell": 1}, "on_each_pair's_order": {"agree": 2, "disagree": 0, "too_close_to_tell": 1}, "mean_difference": 0.527, "mean_absolute_difference_as_percent_of_the_mean_size": 125.4, "mean_absolute_difference_in_changes_between_members_as_percent_of_their_mean_size": 73.5}}}, {"quantity": "the reaction energy, in eV", "methods_and_checks": ["Plane-wave PAW DFT on slabs in the DFT code, with no zero-point terms. A learned potential proposed the structures, r²SCAN+rVV10 converged them, and any other method is a single point on those. This sort of step missed our check against measurements. Against 3 measured activation energies of hydrides' and HCl's sticking on Si(001) and Ge(001), with zero-point terms added and the lowest of our mechanisms for each, r²SCAN+rVV10 was off by 0.33 eV on average (98% of their mean size), and too low in each. On the same structures the error was 0.26 eV (77%) in HSE06-D3(BJ), 0.21 eV (62%) in rev-vdW-DF2, 0.19 eV (57%) in RPBE. An apparent activation energy of sticking is only a rough measure of the saddle's energy from the gas. RPBE has no dispersion term, so can put a state that dispersion binds, as it does a large adsorbed molecule, far too high. The methods' agreement is therefore also counted without it."], "members": [{"member": "at an atom of a step's edge and a top atom bonded to it (bare C and bare Si)", "r²SCAN+rVV10": -2.81, "HSE06-D3(BJ)": -3.08, "rev-vdW-DF2": -2.64, "RPBE": -1.71, "ωB97M-V": -2.99}, {"member": "at an atom of a step's edge and the lower terrace's nearest (bare C and bare Si)", "r²SCAN+rVV10": -2.98, "HSE06-D3(BJ)": -3.46, "rev-vdW-DF2": -2.95, "RPBE": -1.85}, {"member": "at two neighbouring atoms of a step's edge (bare C and bare C)", "r²SCAN+rVV10": -1.79, "HSE06-D3(BJ)": -2.29, "rev-vdW-DF2": -2.03, "RPBE": -0.86, "ωB97M-V": -2.38}], "agreement": {"margin": 0.03, "all methods but RPBE": {"on_each_member's_sign": {"agree": 3, "disagree": 0}, "on_each_pair's_order": {"agree": 3, "disagree": 0}}, "all methods": {"on_each_member's_sign": {"agree": 3, "disagree": 0}, "on_each_pair's_order": {"agree": 3, "disagree": 0}}, "HSE06-D3(BJ) against r²SCAN+rVV10": {"on_each_member's_sign": {"agree": 3, "disagree": 0}, "on_each_pair's_order": {"agree": 3, "disagree": 0}, "mean_difference": -0.417, "mean_absolute_difference_as_percent_of_the_mean_size": 16.5, "mean_absolute_difference_in_changes_between_members_as_percent_of_their_mean_size": 19.3}, "rev-vdW-DF2 against r²SCAN+rVV10": {"on_each_member's_sign": {"agree": 3, "disagree": 0}, "on_each_pair's_order": {"agree": 3, "disagree": 0}, "mean_difference": -0.0133, "mean_absolute_difference_as_percent_of_the_mean_size": 5.8, "mean_absolute_difference_in_changes_between_members_as_percent_of_their_mean_size": 34.5}, "ωB97M-V against r²SCAN+rVV10": {"on_each_member's_sign": {"agree": 2, "disagree": 0}, "on_each_pair's_order": {"agree": 1, "disagree": 0}, "mean_difference": -0.385, "mean_absolute_difference_as_percent_of_the_mean_size": 16.7, "mean_absolute_difference_in_changes_between_members_as_percent_of_their_mean_size": 40.2}, "RPBE against r²SCAN+rVV10": {"on_each_member's_sign": {"agree": 3, "disagree": 0}, "on_each_pair's_order": {"agree": 3, "disagree": 0}, "mean_difference": 1.05, "mean_absolute_difference_as_percent_of_the_mean_size": 41.7, "mean_absolute_difference_in_changes_between_members_as_percent_of_their_mean_size": 16.8}}}]}